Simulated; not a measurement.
{"material": "a (110) superlattice of rock-salt MgO and CaO, with 1 and 1 planes of cations in turn, stress-free", "wanted": "its energy against competing phases", "series": ["a (110) superlattice of rock-salt MgO and another oxide, with 1 and 1 planes of cations in turn, stress-free: that oxide changes", "a (hkl) superlattice of rock-salt MgO and CaO, with 1 and 1 planes of cations in turn, stress-free: the layers' plane changes", "a (110) superlattice of rock-salt MgO and CaO, stress-free: the number of planes of each changes"], "method": "Plane-wave PAW DFT in VASP 6.6.1 (a patched build, r10), at 0 K and without spin, in a neutral periodic cell, Mg₂Ca₂O₄. It has a cutoff of 600 eV, mostly the GW potentials, a correction for Pulay stress, and 27 k-points, moved a quarter of a step off Γ. The learned potential PET-MAD searched for distortions from 34 shaken starts, and PBEsol relaxed its lowest minimum. Each functional relaxed the atoms and the lattice itself, and went on downhill wherever a vibration at Γ was unstable, alone or with a strain, whose stiffness was taken from the learned potential. So only distortions with this cell's period were tried. Each other phase has its own search and relaxations, in a cell and on a k-mesh of its own. HSE06's energies are for the r²SCAN+rVV10 structures, as PBEsol's on a fine k-mesh plus the hybrid's change from it on a coarse one.", "definitions": "A formula unit is that of the undoped host, MgO, with its share of any added or missing atoms. Energies have no zero-point or thermal part, and no surfaces. A cell's framework is the bonds of the cations on Mg's sites, up to 1.3 times each one's mean length. The cell counts as its phase while it keeps most of the ideal framework's bonds, gains few others, and keeps roughly its shape, so it may be tilted, distorted, or rebuilt around a dopant. Coordinations are Hoppe's effective ones. Other compounds of these elements, which weren't tried, may lie lower.", "known_errors": ["Against measurements, where the first method is judged by marks that were set beforehand.", "Whether (Be,Mg)O films grow as rock salt or as wurtzite, in r²SCAN+rVV10, PBEsol, the LDA and HSE06: it's right in 2, 2, 2 and 2 of 2 (mark 100%). That passes.", "No superlattice has a check against measurements.", "No energy of splitting has a check against measurements.", "In four cases, finer k-meshes moved these energies by up to 1.5 meV per formula unit (6% of that difference), and HSE06's by up to 4 meV (1% of that one).", "The learned potential slightly favours polar forms. Of the first 135 cells that were searched again from another seed, two ended lower, by 1 and 4 meV per formula unit. "], "a_formula_unit_could_split_into": {"rock-salt MgO": 0.5, "rock-salt CaO": 0.5}, "its energy over the compounds into which it could split, in meV per formula unit": {"r²SCAN+rVV10": 359.8, "PBEsol": 298.4, "LDA": 314.5, "HSE06": 346.4, "methods_agree_on_the_sign": "yes"}, "each_phase_in_r²SCAN+rVV10": {"rock-salt": {"space_group": "P4/mmm", "a_b_c_A": [4.541, 4.541, 4.534], "volume_per_formula_unit_A3": 23.38, "mean_bond_A_and_coordination": {"Mg": [2.269, 6.0], "Ca": [2.269, 6.0]}, "framework's_bonds": {"ideal": 24, "lost": 0, "new": 0}, "largest_shift_from_an_ideal_site_A": 0.0, "HSE06_gap_eV": 4.99}, "rock-salt MgO": {"space_group": "Fm-3m", "a_b_c_A": [4.187, 4.187, 4.187], "volume_per_formula_unit_A3": 18.35, "mean_bond_A_and_coordination": {"Mg": [2.093, 6.0]}, "framework's_bonds": {"ideal": 48, "lost": 0, "new": 0}, "largest_shift_from_an_ideal_site_A": 0.0, "HSE06_gap_eV": 6.66}, "rock-salt CaO": {"space_group": "Fm-3m", "a_b_c_A": [4.777, 4.777, 4.777], "volume_per_formula_unit_A3": 27.25, "mean_bond_A_and_coordination": {"Ca": [2.388, 6.0]}, "framework's_bonds": {"ideal": 48, "lost": 0, "new": 0}, "largest_shift_from_an_ideal_site_A": 0.0, "HSE06_gap_eV": 5.34}}, "run_times": ["a search with the learned potential PET-MAD, 3 runs (8 to 16 atoms): 26 to 35 s each on 16 vCPUs (AMD EPYC, Intel Xeon).", "PBEsol relaxation in VASP, 6 runs (8 to 16 atoms): 20 to 160 s each on 16 vCPUs (AMD EPYC, Intel Xeon).", "PBEsol forces on displaced atoms in VASP, 3 runs (8 to 16 atoms): 81 to 248 s each on 16 vCPUs (AMD EPYC).", "r²SCAN+rVV10 relaxation in VASP, 3 runs (8 to 16 atoms): 199 to 951 s each on 16 vCPUs (AMD EPYC).", "PBEsol permittivity and Born charges by perturbation theory in VASP, 4 runs (8 to 16 atoms): 63 to 528 s each on 16 vCPUs (AMD EPYC, Intel Xeon).", "r²SCAN+rVV10 forces on displaced atoms in VASP, 3 runs (8 to 16 atoms): 340 to 694 s each on 16 vCPUs (AMD EPYC).", "r²SCAN+rVV10 relaxation under constant forces in VASP (8 atoms): 124 s on 16 vCPUs (AMD EPYC).", "r²SCAN+rVV10 levels on a fine mesh in VASP (8 atoms): 116 s on 16 vCPUs (AMD EPYC).", "PBEsol relaxation under constant forces in VASP (8 atoms): 32 s on 16 vCPUs (AMD EPYC).", "PBEsol levels on a fine mesh in VASP, 4 runs (8 to 16 atoms): 38 to 185 s each on 16 vCPUs (AMD EPYC, Intel Xeon).", "LDA relaxation in VASP, 3 runs (8 to 16 atoms): 26 to 184 s each on 16 vCPUs (AMD EPYC, Intel Xeon).", "LDA forces on displaced atoms in VASP, 3 runs (8 to 16 atoms): 42 to 131 s each on 16 vCPUs (AMD EPYC).", "LDA permittivity and Born charges by perturbation theory in VASP (8 atoms): 69 s on 16 vCPUs (AMD EPYC).", "LDA relaxation under constant forces in VASP (8 atoms): 23 s on 16 vCPUs (AMD EPYC).", "LDA levels on a fine mesh in VASP (8 atoms): 64 s on 16 vCPUs (AMD EPYC).", "HSE06 single point in VASP, 3 runs (8 to 16 atoms): 128 to 238 s each on 32 vCPUs (AMD EPYC, Intel Xeon).", "dielectric-dependent hybrid single point in VASP (8 atoms): 67 s on 32 vCPUs (AMD EPYC).", "PBEsol levels corrected by G₀W₀ in VASP (4 atoms): 670 s on 32 vCPUs (AMD EPYC)."]}